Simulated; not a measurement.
{"formula": "BaAg2Sb2", "space_group": "P4/nmm", "property": "electric field gradients and quadrupole couplings", "method": {"name": "r²SCAN+rVV10", "program": "dft", "known_error": "In our tests on 74 crystals, 83 quadrupole couplings of various elements lay typically 10% from the measured ones, and within 25% four times in five, though small ones can be far off."}, "notes": ["The gradients are for atoms at rest. Vzz is the tensor's principal value of largest size. A coupling is the size of eQVzz/h, for the isotope's tabulated quadrupole moment Q (Stone, IAEA, INDC(NDS)-0833, 2021). A site's number counts its element's sites in the structure's order.", "Spin–orbit coupling is left out, which can move the gradients at and beside Sb. In our tests it moved some heavy elements' by next to nothing, and Bi's in Bi₂Se₃ by over half."], "caution": "Some of these results are doubtful; see the notes after them.", "structure": {"origin_choice": 2, "cell": {"a": 4.809, "c": 11.583}, "sites": [["Ba", "2c", 0.25, 0.25, 0.2426], ["Ag", "2a", 0.75, 0.25, 0], ["Ag", "2c", 0.25, 0.25, 0.6335], ["Sb", "2b", 0.75, 0.25, 0.5], ["Sb", "2c", 0.25, 0.25, 0.8684]], "relaxed_in": "r²SCAN+rVV10", "starting_structure": "a calculated one from the Open Quantum Materials Database"}, "values": {"sites": {"Ba": {"Vzz_1e21_V_per_m2": 2.71, "asymmetry": 0.0, "isotope": "137Ba", "quadrupole_coupling_size_MHz": 15.5, "highest_NQR_line_MHz": 7.73}, "Ag1": {"Vzz_1e21_V_per_m2": -0.68, "asymmetry": 0.0}, "Ag2": {"Vzz_1e21_V_per_m2": -5.55, "asymmetry": 0.0}, "Sb1": {"Vzz_1e21_V_per_m2": -30.1, "asymmetry": 0.0, "Vzz_axis": "along c", "isotope": "121Sb", "quadrupole_coupling_size_MHz": 395, "highest_NQR_line_MHz": 118}, "Sb2": {"Vzz_1e21_V_per_m2": 2.86, "asymmetry": 0.0, "Vzz_axis": "along c (towards a neighbouring Ag)", "isotope": "121Sb", "quadrupole_coupling_size_MHz": 37.5, "highest_NQR_line_MHz": 11.3}}}, "ground_state": {"method": "r²SCAN+rVV10", "program": "dft", "energy_above_hull_meV_per_atom": 6, "magnetic_order": "none"}, "notes_on_the_results": {"notes": ["At Sb2, a coarser mesh of k-points changes the gradient by 7%.", "By Löwdin's projections, Sb1's p orbital along the axis of Vzz holds 1.41 electrons, and the two across it 1.09 each on average; Sb2's p orbital along the axis of Vzz holds 1.33 electrons, and the two across it 1.34 each on average. These counts move charge from anions to cations, so they compare only between sites with like neighbours, and to about 0.03 electron. In our tests such counts followed large changes of a gradient, but not always those of about 10%.", "At Ba, Ag1 and Ag2, a coarser mesh of k-points may change the gradient by up to a quarter, or by 0.04 × 10²¹ V/m² where it is small.", "The remaining notes are on the crystal's structure and ground state.", "The crystal lies 6 meV per atom above another structure of this formula, one from our own calculations in space group C2/m."]}, "run_times": {"this_property": ["r²SCAN+rVV10 single point with electric field gradients, 2 runs (10 atoms): 13 s (726 k-points) and 20 s (1,440 k-points) on 16 vCPUs (AMD EPYC).", "r²SCAN+rVV10 single point (10 atoms, 300 k-points): 37 s on 4 vCPUs (AMD EPYC).", "Together these used 11 vCPU-minutes."]}}